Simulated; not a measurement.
{"formula": "Ru2Si", "space_group": "Pnma", "property": "lattice thermal conductivity", "of": {"temperature_K": 600}, "method": {"name": "the phonons' Boltzmann equation with three-phonon, four-phonon and isotope scattering but none by electrons, and wave-like tunnelling between branches, on forces from r²SCAN", "program": "The DFT code, phono3py 4.13 and FourPhonon 1.3, with our own scripts for the force constants", "known_error": "In our test on six metals, against the lattice's part in published calculations that have the electrons' scattering, three came within 15% and three were about 2 to 4 times too high, and four carbides and nitrides that we checked for their high values were 4 to 9 times too high."}, "notes": ["The conductivity is a mean over directions, for the perfect lattice as it is at 0 K, whether or not that survives to this temperature.", "The force constants were fitted to the forces in 118 randomly displaced supercells, without the long-range forces of Born charges, which need a gap.", "In r²SCAN the crystal has no gap, or one of under 0.1 eV. Heat that electrons carry, which is most of a good metal's, is left out, and so is their scattering of phonons. In our test, InAs, InSb and black phosphorus, whose calculated gaps are under 0.1 eV, came within 13% of their measured conductivities. Cu, TiC and θ-TaN came within 15% of the lattice's part in published calculations that have that scattering, but W was 4 times as high. Al was about 2 to 3.5 times as high as published even without it. TiN, HfN, TaC and NbC, which were checked for their high values, were 4 to 9 times as high as published lattice parts.", "The strongest bonds set the cubic forces' share, which says little of a loosely held atom.", "The carriers' medians are weighted by the heat that each mode carries, and that of the free path needn't be the product of the other two. These medians follow whichever modes still carry the heat, so more scattering can raise them.", "Branches are counted from the lowest at each wavevector.", "The phonons' mesh has 693 wavevectors, and a listed mode's share of the heat is that of all its equivalent wavevectors together. The modes nearest Γ also stand for the longer waves that the mesh misses, so their shares, and those of the lowest frequencies, depend on the mesh.", "Tunnelling between branches is in the conductivity, and is left out of the shares of the heat and of the medians. Tunnelling isn't calculated again for any figure in grains, with one isotope or without four-phonon scattering.", "The grains' walls are taken to scatter every phonon.", "The heat capacity and the diffusivity too are the vibrations' alone.", "The supercells' electrons are smeared by 0.2 eV, which weakens any anomaly that comes from the Fermi surface.", "Wavevectors q are in the reciprocal axes of the conventional cell."], "structure": {"cell": {"a": 5.262, "b": 4.004, "c": 7.395}, "sites": [["Ru", "4c", 0.0142, 0.25, 0.2124], ["Ru", "4c", 0.1671, 0.25, 0.5651], ["Si", "4c", 0.2001, 0.25, 0.9022]], "relaxed_in": "r²SCAN", "starting_structure": "a calculated one from the Materials Project"}, "values": {"conductivity_W_per_m_K": 4.0, "conductivity_by_axis_W_per_m_K": {"a": 3.3, "b": 4.1, "c": 4.5}, "isotopically_pure_conductivity_W_per_m_K": 4.0, "conductivity_in_100_nm_grains_W_per_m_K": 3.2, "lattice_thermal_diffusivity_mm2_per_s": 1.3, "isochoric_heat_capacity_MJ_per_m3_K": 3.1, "heat_carriers": {"median_free_path_nm": 14, "median_speed_km_per_s": 3.0, "median_lifetime_ps": 3.9, "percent_of_heat_capacity_that_carries_half_the_heat": 1.0}, "frequency_below_which_heat_is_carried_cm-1": {"50%": 79, "90%": 186}, "percent_of_heat_by_frequency_cm-1": {"0 to 50": 24, "50 to 75": 20, "75 to 100": 18, "100 to 125": 10, "125 to 150": 8, "150 to 175": 7, "175 to 200": 5, "200 to 225": 4, "over 225": 3}, "percent_of_heat_by_branch": {"1": 16, "2": 19, "3": 29, "4": 6, "5": 4, "6": 3, "7 to 36": 23}, "modes_that_carry_the_most_heat": [{"branch": 3, "at": "q = (0, 0, 1/7)", "equivalent_wavevectors": 2, "frequency_cm-1": 44, "speed_km_per_s": 6.7, "lifetime_ps": 26, "percent_of_heat": 4.0}, {"branch": 3, "at": "q = (1/9, 1/11, 1/7)", "equivalent_wavevectors": 8, "frequency_cm-1": 79, "speed_km_per_s": 6.0, "lifetime_ps": 7.7, "percent_of_heat": 3.3}, {"branch": 3, "at": "q = (0, 1/11, 0)", "equivalent_wavevectors": 2, "frequency_cm-1": 50, "speed_km_per_s": 6.3, "lifetime_ps": 18, "percent_of_heat": 3.2}, {"branch": 3, "at": "q = (0, 1/11, 1/7)", "equivalent_wavevectors": 4, "frequency_cm-1": 68, "speed_km_per_s": 6.5, "lifetime_ps": 10, "percent_of_heat": 3.0}, {"branch": 3, "at": "q = (1/9, 1/11, 0)", "equivalent_wavevectors": 4, "frequency_cm-1": 68, "speed_km_per_s": 6.2, "lifetime_ps": 9.9, "percent_of_heat": 2.6}, {"branch": 3, "at": "q = (1/9, 0, 0)", "equivalent_wavevectors": 2, "frequency_cm-1": 42, "speed_km_per_s": 5.7, "lifetime_ps": 16, "percent_of_heat": 2.0}, {"branch": 3, "at": "q = (1/9, 0, 1/7)", "equivalent_wavevectors": 4, "frequency_cm-1": 60, "speed_km_per_s": 6.0, "lifetime_ps": 8.3, "percent_of_heat": 2.0}, {"branch": 2, "at": "q = (1/9, 0, 1/7)", "equivalent_wavevectors": 4, "frequency_cm-1": 35, "speed_km_per_s": 3.6, "lifetime_ps": 17, "percent_of_heat": 1.4}], "heat_capacity_weighted_anharmonic_linewidth_percent_of_frequency": 2.8, "cubic_forces_at_classical_thermal_displacements_percent_of_harmonic": 21, "four_phonon_percent_of_heat_carrying_phonons_scattering": 9, "tunnelling_percent_of_conductivity": 9}, "ground_state": {"method": "r²SCAN", "program": "dft", "energy_above_hull_meV_per_atom": 39, "magnetic_order": "none"}, "notes_on_the_results": {"notes": ["The conductivity would be 9% higher without four-phonon scattering, and unchanged in the relaxation-time approximation.", "Our own correction for the longest sound waves, which phono3py's mesh samples poorly, gives 11% of the conductivity.", "A separate calculation of its harmonic spectrum, by frozen waves, found no imaginary mode at its own wavevectors."]}, "run_times": {"this_property": ["Drawing of randomly displaced supercells: 2 s on 4 vCPUs (AMD EPYC).", "r²SCAN single point, 122 runs: from 16 s (36 atoms, 36 k-points) to 80 s (60 atoms, 4×4×4 k-mesh) on 16 vCPUs (AMD EPYC), summing to 67 min.", "phono3py and FourPhonon, phonon Boltzmann transport with three-phonon scattering and randomly sampled four-phonon processes, after a fit of force constants to given forces (12 atoms, 693 three-phonon q-points): 2.7 min on 16 vCPUs (AMD EPYC).", "Together these used 19 vCPU-hours."]}}